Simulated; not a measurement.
{"formula": "Ca2Ni3Si2", "space_group": "Pmma", "property": "optical response and colour of a metal", "method": {"name": "r²SCAN", "program": "dft", "known_error": "In our tests on 21 metals, its reflectance near 633 nm missed the measured one by 4 percentage points in the median, but by 19 to 28 in copper, TiN and AuAl₂, and in an earlier test by 38 in VN."}, "notes": ["The spectrum is that of independent particles, without local fields or spin–orbit coupling. The free electrons' damping isn't calculated, but taken as 0.1 eV. The transitions between bands are smeared by 0.1 eV, and their lifetimes, which would smooth peaks and dips, are left out.", "A reflectance is a flat surface's at normal incidence, and the colour is that of its mirror reflection in daylight. They and ε are means over polarisations. The film is free-standing and has that mean ε, and the sunlight is AM1.5G. The sphere is far smaller than the wavelength, and a value for a range is a mean over photon energy.", "The lowest plasmon is taken as the first energy at which ε₁ rises through zero with an ε₂ under 2, or under 5 if that zero is sharp. The strongest peak of energy loss can lie far higher. Over 8 eV ε₁ often grazes zero, so the plasmon can be many eV wide, and another zero could have counted. Its energy hasn't been tested against measurement."], "structure": {"cell": {"a": 8.977, "b": 3.88, "c": 6.913}, "sites": [["Ca", "2a", 0, 0, 0], ["Ca", "2f", 0.25, 0.5, 0.3249], ["Ni", "2e", 0.25, 0, 0.6784], ["Ni", "4j", 0.0715, 0.5, 0.6508], ["Si", "2c", 0, 0, 0.5], ["Si", "2f", 0.25, 0.5, 0.8788]], "relaxed_in": "r²SCAN", "starting_structure": "a calculated one, made by putting other elements into a structure from the Materials Project or the Crystallography Open Database and relaxing it with the learned potential PET-OMat"}, "values": {"unscreened_plasma_energy_of_free_electrons_eV": 3.04, "least_unscreened_plasma_energy_over_polarisations_eV": 1.36, "polarisation_of_plasmon_and_onset": "along b", "lowest_plasmon_eV": 14.26, "interband_onset_eV": null, "reflectance_percent": {"450 nm": 49, "550 nm": 53, "633 nm": 57, "650 nm": 57}, "permittivity_at_633_nm": {"ε1": -4.5, "ε2": 14}, "interband_ε2": {"0.5 eV": 56, "0.75 eV": 34, "1 eV": 26, "1.25 eV": 33, "1.5 eV": 24, "2 eV": 14, "3 eV": 7.7, "5 eV": 5.6}, "plasmonic_quality_−ε1/ε2_at_633_nm": 0.32, "colour_CIELAB": {"L*": 78, "a*": 3, "b*": 4, "C*": 5}, "sunlight_absorbed_by_an_opaque_piece_percent": 42, "daylight_through_a_10_nm_film_percent": 35, "width_of_hyperbolic_range_eV": 0.0, "absorption_of_a_small_sphere_in_water_um2_per_um3": {"400 to 700 nm": 25, "700 to 1350 nm": 5.1}, "mean_interband_ε2_from_800_to_2500_nm": 33}, "ground_state": {"method": "r²SCAN", "program": "dft", "energy_above_hull_meV_per_atom": 8, "magnetic_order": "none"}, "notes_on_the_results": {"notes": ["The free electrons' plasma energy is 3.04 eV (2.9 along a, 4.2 along b and 1.4 along c). The plasmon is given for light polarised along b, where the crystal conducts best. That polarisation's ε₁ first rises through zero at 4.32 eV, but with an ε₂ of 3.9 that is too damped to count as a plasmon. With such a loss a zero counts only if its width is under a fifth of its energy, and this one's width is 3.52 eV. The lowest zero that is sharp, or has little loss, is the plasmon at 14.26 eV.", "For light polarised along b, the ε₂ of the transitions between bands is already over 1 at 0.3 eV, the lowest energy that is looked at, so no onset is given. A clear window, in which it stays under 1 just above the plasmon, is looked for only where the plasmon lies under 5 eV.", "At 633 nm, by axis, ε is −4.7 + 14i along a, −8.2 + 12i along b and −0.64 + 16i along c. Depending on the polarisation, it reflects 56% along a, 63% along b and 51% along c, a contrast of 12 points.", "The absorption of a small sphere of it in water has no strong, clear peak between 0.5 and 5 eV, but rises to 63 μm² per μm³ by 5 eV. The sphere's plasmon needs ε₁ near −3.5 and a small ε₂.", "From 0.3 eV, the lowest energy that is looked at, to 1.43 eV, ε₁ is negative for one polarisation and positive for another, and that is the widest of several such stretches. But to count as hyperbolic it has to be larger in size than ε₂ in both, and no such range is 0.05 eV wide. Within that stretch it comes nearest at 0.84 eV, where ε is 4.6 + 33i along a, −40 + 41i along b and 20 + 18i along c."]}, "run_times": {"this_property": ["r²SCAN single point with independent-particle optics (14 atoms, 270 k-points, 135-point k-mesh for the optics, 207 bands, k·p interpolation between the k-points): 3.0 min on 4 vCPUs (AMD EPYC)."]}}